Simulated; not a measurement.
{"formula": "Ca2Ag2IrO6", "space_group": "C2/m", "property": "phonon spectrum", "method": {"name": "harmonic phonons by finite displacements in r²SCAN", "program": "Our DFT code for the forces and phonopy 4.13 for the interpolation, with our own scripts for the force constants and sums", "known_error": "In our tests of r²SCAN, 11 of 136 crystals with a measured structure had an imaginary mode, and in 7 crystals whose lowest mode was at 20i to 73i cm⁻¹, VASP's lay within 9 cm⁻¹ of it."}, "notes": ["The zone's boundary is listed only where a wave doubles the cell.", "A negative frequency is an imaginary one.", "Wavevectors q are in the reciprocal axes of the conventional cell. After ≡ comes the shortest equivalent one.", "The values leave out spin–orbit coupling.", "The remaining notes are on the crystal's structure and ground state.", "The magnetic orders were compared without spin–orbit coupling, which is strong on Ir, and can change which is lowest.", "r²SCAN can choose the wrong magnetic order, or give one to a crystal that really has none."], "caution": "Some of these results are doubtful; see the notes after them.", "values": {"has_imaginary_modes": null, "highest_frequency_cm-1": 690, "optical_frequencies_at_gamma_cm-1": [12, 67, 79, 80, 92, 134, 137, 204, 244, 248, 264, 273, 280, 289, 319, 336, 350, 361, 374, 390, 429, 435, 456, 495, 555, 570, 580, 592, 624, 683], "frequencies_at_zone_boundary_cm-1": {"q = (0, 0, 1/2)": [18, 25, 38, 40, 60, 81, 85, 134, 139, 146, 149, 242, 249, 272, 273, 278, 296, 314, 316, 348, 367, 374, 394, 431, 445, 447, 503, 532, 587, 596, 614, 649, 681], "q = (1, 0, 0) ≡ (0, 1, 0)": [22, 46, 57, 57, 57, 94, 104, 119, 136, 173, 193, 197, 197, 229, 267, 290, 318, 320, 336, 351, 361, 372, 420, 420, 470, 479, 512, 566, 577, 595, 600, 624, 680], "q = (1/2, 1/2, 1/2)": [31, 39, 63, 80, 89, 98, 120, 130, 137, 156, 161, 171, 197, 261, 268, 294, 296, 328, 333, 347, 363, 392, 396, 441, 463, 486, 488, 548, 567, 591, 603, 658, 679], "q = (1/2, 1/2, 0)": [36, 46, 51, 61, 88, 95, 106, 125, 133, 155, 172, 191, 211, 262, 271, 286, 292, 333, 347, 347, 362, 386, 390, 433, 473, 484, 487, 569, 574, 575, 585, 667, 682], "q = (1, 0, 1/2) ≡ (0, 1, 1/2)": [46, 53, 57, 79, 92, 117, 122, 136, 137, 149, 156, 176, 203, 231, 264, 281, 320, 322, 325, 353, 363, 379, 420, 424, 461, 484, 521, 542, 569, 592, 611, 630, 679]}, "dispersion_cm-1": {"(ζ, 0, 0)": {"ζ = 0": [0, 0, 0, 12, 67, 79, 80, 92, 134, 137, 204, 244, 248, 264, 273, 280, 289, 319, 336, 350, 361, 374, 390, 429, 435, 456, 495, 555, 570, 580, 592, 624, 683], "ζ = 1/2*": [37, 44, 56, 58, 93, 93, 118, 119, 128, 153, 164, 203, 221, 261, 268, 271, 298, 336, 344, 349, 365, 372, 403, 426, 479, 482, 485, 571, 573, 575, 586, 663, 685], "ζ = 1": [22, 46, 57, 57, 57, 94, 104, 119, 136, 173, 193, 197, 197, 229, 267, 290, 318, 320, 336, 351, 361, 372, 420, 420, 470, 479, 512, 566, 577, 595, 600, 624, 680]}, "(0, ζ, 0)": {"ζ = 0": [0, 0, 0, 12, 67, 79, 80, 92, 134, 137, 204, 244, 248, 264, 273, 280, 289, 319, 336, 350, 361, 374, 390, 429, 435, 456, 495, 555, 570, 580, 592, 624, 683], "ζ = 1/4": [-7, 15, 27, 36, 68, 84, 86, 93, 117, 153, 204, 235, 238, 261, 274, 283, 296, 319, 336, 361, 370, 382, 399, 432, 459, 482, 498, 569, 580, 592, 603, 624, 683], "ζ = 1/2*": [13, 24, 45, 54, 79, 89, 93, 105, 113, 168, 198, 200, 216, 251, 271, 290, 306, 319, 335, 361, 364, 367, 408, 426, 451, 465, 508, 568, 569, 578, 596, 624, 683], "ζ = 1": [22, 46, 57, 57, 57, 94, 104, 119, 136, 173, 193, 197, 197, 229, 267, 290, 318, 320, 336, 351, 361, 372, 420, 420, 470, 479, 512, 566, 577, 595, 600, 624, 680]}, "(0, 0, ζ)": {"ζ = 0": [0, 0, 0, 12, 67, 79, 80, 92, 134, 137, 204, 244, 248, 264, 273, 280, 289, 319, 336, 350, 361, 374, 390, 429, 435, 456, 495, 555, 570, 580, 592, 624, 683], "ζ = 1/8*": [-5, 6, 18, 38, 66, 72, 84, 91, 134, 138, 200, 245, 247, 266, 273, 279, 289, 319, 333, 350, 362, 374, 391, 429, 436, 454, 496, 550, 574, 583, 595, 626, 683], "ζ = 1/4*": [10, 12, 26, 62, 64, 72, 86, 90, 136, 141, 188, 244, 246, 269, 273, 279, 292, 317, 326, 350, 364, 374, 392, 431, 441, 451, 499, 541, 581, 590, 603, 633, 684], "ζ = 1/2": [18, 25, 38, 40, 60, 81, 85, 134, 139, 146, 149, 242, 249, 272, 273, 278, 296, 314, 316, 348, 367, 374, 394, 431, 445, 447, 503, 532, 587, 596, 614, 649, 681]}}, "density_of_states": {"bin_width_cm-1": 40, "percent_of_modes": [4, 9, 10, 7, 6, 4, 7, 5, 8, 8, 5, 5, 4, 2, 8, 3, 2, 3], "percent_imaginary": 0.1}, "mean_frequency_cm-1": null, "zero_point_energy_meV_per_atom": null, "vibrational_entropy_J_per_K_mol_atoms": null, "isochoric_heat_capacity_J_per_K_mol_atoms": null}, "structure": {"cell": {"a": 5.746, "b": 10.022, "c": 6.212, "beta": 95.69}, "sites": [["Ag", "4g", 0, 0.1476, 0], ["Ca", "4h", 0, 0.3352, 0.5], ["Ir", "2c", 0, 0, 0.5], ["O", "4i", 0.2952, 0, 0.6652], ["O", "8j", 0.121, 0.1441, 0.3259]], "relaxed_in": "r²SCAN", "starting_structure": "a calculated one from the Alexandria database"}, "ground_state": {"method": "r²SCAN", "program": "our DFT code", "energy_above_hull_meV_per_atom": 70, "magnetic_order": "antiferromagnetic"}, "notes_on_the_results": {"notes": ["The force constants are from frozen waves at 6 distinct wavevectors, on a superlattice that is at least 11 Å across. One more wave was calculated, where the interpolation was imaginary. One further wave was calculated apart, and the interpolation doesn't use it.", "No Born charges could be had, so the LO–TO splitting is left out near Γ, and the top of each band of modes may be too low. So may the highest frequency, and any gap between the bands may be too wide or not be real.", "It isn't settled whether any mode is imaginary. The lowest calculated mode is 7i cm⁻¹ at q = (0, 1/4, 0). That mode's stiffness is within the calculation's noise of zero. It has 52% of its kinetic energy on Ag, 21% on Ir, 15% on Ca and 12% on O. Ag moves furthest.", "The sums over the modes don't count as values, since they need every mode to be real, which is in doubt. With every imaginary mode taken as a real one of the same size, the sums over the zone give a mean frequency of 310 cm⁻¹, a zero-point energy of 57.7 meV per atom, and at 298 K an entropy of 24.6 and a heat capacity of 20.0 J/(K·mol of atoms). The lowest gap in the spectrum runs from 521 to 532 cm⁻¹.", "The forces are those of its calculated antiferromagnetic order at 0 K.", "The dispersion's lines are in the reciprocal axes of the conventional cell, and run from Γ up to the wave that doubles the primitive cell. A point with * is interpolated, which is least sure for the lowest branches, and can make a real mode imaginary. A mode with * that lies below the lowest calculated one may be the interpolation's own error. Here the interpolation may well make the lowest modes too soft. Without the LO–TO splitting, its longitudinal modes may be too low at ζ = 0, and any interpolated point is less sure.", "The remaining notes are on the crystal's structure and ground state.", "Without a U, the gap in r²SCAN of a compound with moments on an open d shell can be several times too narrow."]}, "run_times": {"this_property": ["Our DFT code, r²SCAN single point, 102 runs (spin-polarised): from 24 s (22 atoms, 192 k-points) to 17 min (88 atoms, 48 k-points) on 16 vCPUs, summing to 5.4 h.", "Our DFT code, r²SCAN single point, 10 runs (176 atoms, 21 k-points, spin-polarised): 4.9 to 15 min each on 32 vCPUs, summing to 1.8 h.", "Our DFT code, PBEsol+U single point, 12 runs (22 atoms, spin-polarised): from 16 s (18 k-points, light settings) to 52 s (30 k-points) on 4 vCPUs (Intel Xeon), summing to 6.7 min.", "Our DFT code, PBEsol+U single point, 2 runs (22 atoms, spin-polarised): 14 s (144 k-points) and 17 s (135 k-points) on 16 vCPUs (AMD EPYC).", "Our DFT code, PBEsol+U search for the lowest filling of the orbitals, 2 runs (22 atoms, 9 k-points, spin-polarised, light settings): 12 to 14 s each on 4 vCPUs (Intel Xeon).", "Our DFT code, PBEsol+U relaxation (22 atoms, 60 k-points, spin-polarised, 6 steps): 15 s on 16 vCPUs (AMD EPYC).", "Our DFT code, PBEsol+U single point with band energies, 2 runs (22 atoms, 135 k-points, spin-polarised): 13 s (bands at 5 k-points) and 38 s (bands at 112 k-points) on 16 vCPUs (AMD EPYC).", "phonopy, phonon spectrum and thermal properties from given force constants (11 atoms): 1 s on 4 vCPUs (AMD EPYC).", "phonopy, phonon density of states from given force constants (11 atoms): 2 s on 4 vCPUs (AMD EPYC).", "phonopy, phonon dispersion from given force constants (11 atoms): 2 s on 4 vCPUs (AMD EPYC).", "Together these used 144 vCPU-hours."]}}